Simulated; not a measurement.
{"step": "PF* → F* + P*", "face": "NiSi₂(111)", "about": "Part of a network of reactions for the thermal atomic layer deposition of NiSi2 on itself. The slab was cut from the crystal at rev-vdW-DF2's lattice (a = 5.437 Å), and is 10.9 Å thick, with its lowest 50% of atoms held and Si outermost. In rev-vdW-DF2 it had the lowest surface energy of 18 endings of 9 low-index faces that aren't polar, each in its smallest cell, at chemical potentials midway between those of the film's equilibria with its two neighbouring solids. In rev-vdW-DF2's tests of this slab with Cl, CO and an adatom, a finer k-mesh than the energies' moved an energy of adsorption by up to 0.02 eV (2.5%), a wider cell (where the site was the same) by 0.009 eV (1.1%), and more held layers by 0.01 eV (1.2%), where the percentages are of those energies' mean size.", "method": "Plane-wave PAW DFT in our DFT code. rev-vdW-DF2 made the structures and vibrations, from starts that learned potentials proposed, and r²SCAN+rVV10, optB88-vdW and RPBE are single points on those structures. optB88-vdW is close kin to rev-vdW-DF2, so their agreement shows little, and RPBE has no dispersion, so it binds large fragments too weakly. A star marks what is adsorbed. Each fragment is alone in its cell on a clean face, where a film that grows is crowded and rough. Energies are electronic, with no zero-point energy unless they say so. The slab is Ni36Si72, with its lowest 54 atoms held, in a cell of 1.15 nm² by 27.5 Å, with a dipole correction. Its k-mesh is 2×2 shifted for structures and 3×3 shifted for energies, which are extrapolated from a Gaussian smearing of 0.2 eV. Each energy had a search for lower electronic states. rev-vdW-DF2's also tested for a magnet, and the other methods have spin only where it found one. Wavenumbers are with the slab held still, so by the reduced mass the stretch of a bond to one of its atoms is too low, by up to about half where that atom is much the lighter. Reactants and products are each at their lowest found, and apart, from runs that aren't among those timed here. Atoms count as bonded within 1.22 times the sum of their covalent radii plus 0.1 Å, and hollows of different stacking aren't told apart.", "search": "The learned potential PET-MAD began 18 scans and 40 guesses with the bonds half made, and refined the lowest, which it also tried at 24 other places. Another learned potential climbed from 32 copies of the lowest tops. DFT tried 1 of the lowest paths, and a lower one may exist. Moves between sites and conformers are taken to be faster than the step. One calculator jumped between all these structures, which is the likely cause of any warning on its trajectory's energy.", "known_errors": ["Against 15 barriers of small molecules on Ru, Rh, Ir and NiAl, derived from measurements (three are those of functionals that match molecular beams, one of them RPBE), the mean absolute error was 0.41 eV (46% of the mean size) in rev-vdW-DF2, 0.50 (55%) in r²SCAN+rVV10, 0.35 (39%) in optB88-vdW and 0.16 (18%) in RPBE. On average rev-vdW-DF2 put the 7 from the gas 0.56 eV (77%) too low, the 5 splittings on the surface 0.29 eV (31%) too low and the 3 recombinations 0.28 eV (22%) too high. In rev-vdW-DF2, 29 differences between them of over 0.2 eV (0.87 on average) were 58% off, and 86% had the right sign. So rev-vdW-DF2 missed our pass mark (0.2 eV and 25%, with differences under 50% off and 85% right in sign). RPBE met it. Trends between faces are barely tested. No measured case had a halogen, a precursor or a large ligand, or was on Mo or a silicide.", "A random 162 steps were searched again on PET-MAD alone, about three times as hard and from another seed. In rev-vdW-DF2 its top was over 0.1 eV lower (about 14% of a typical barrier) in 24, and that much higher in 11. Only 10 of the lower ones were converged saddles that lead to the products, and those were at most 0.5 eV lower.", "As a test of the program alone, VASP made r²SCAN+rVV10 single points on the same structures for 1099 steps of smaller fragments without spin. Its barriers differed from our DFT code's by a mean 0.004 eV (0.6% of their mean size), and by at most 0.03."], "outcome": "The top is a saddle that was converged on DFT's forces, with a negative curvature along its mode. DFT relaxations from its two sides gave the structures before and after it. Those could stop at 0.05 eV/Å, so either may be a shelf and no true minimum.", "top_above_the_reactants_eV": {"rev-vdW-DF2": 0.41, "r²SCAN+rVV10": 0.53, "optB88-vdW": 0.4, "RPBE": 0.46, "range": "0.13 eV, 29% of their mean size (0.13 eV without RPBE)"}, "reaction_energy_eV": {"rev-vdW-DF2": -1.8, "r²SCAN+rVV10": -1.92, "optB88-vdW": -1.86, "RPBE": -1.86, "range": "0.12 eV, 6% of their mean size (0.12 eV without RPBE)", "signs": "agree"}, "rates": {"about": "By transition-state theory, at kT/h over the highest in free energy of the top and the two sides, with no tunnelling, diffusion or count of equivalent paths. Where two fragments meet, a constant is per site, and is to be multiplied by both coverages. The adsorbate's atoms vibrate harmonically on a rigid slab, with imaginary modes and those under 50 cm⁻¹ raised to that, which understates the entropy of what is loosely bound.", "°C": [200, 300, 400], "forward": {"rev-vdW-DF2_zero_point_change_to_the_top_eV": -0.03, "rev-vdW-DF2_prefactor_over_the_top_at_300_°C_per_s": "5.9e+12", "log10_rate_constant_per_s": {"rev-vdW-DF2": [8.7, 9.4, 10.0], "r²SCAN+rVV10": [7.4, 8.4, 9.1], "optB88-vdW": [8.8, 9.5, 10.0], "RPBE": [8.2, 9.0, 9.6], "range": [1.4, 1.1, 0.9], "range_without_RPBE": [1.4, 1.1, 0.9]}}, "backward": {"rev-vdW-DF2_zero_point_change_to_the_top_eV": -0.03, "rev-vdW-DF2_prefactor_over_the_top_at_300_°C_per_s": "9.8e+12", "log10_rate_constant_per_s": {"rev-vdW-DF2": [-10.3, -6.2, -3.4], "r²SCAN+rVV10": [-12.9, -8.3, -5.1], "optB88-vdW": [-10.8, -6.7, -3.7], "RPBE": [-11.4, -7.2, -4.1], "range": [2.6, 2.1, 1.7], "range_without_RPBE": [2.6, 2.1, 1.7]}}}, "in_rev-vdW-DF2": {"apart": {"PF*": "P to 1 Ni and 2 Si", "F*": "F to 1 Si", "P*": "P to 1 Ni and 3 Si"}, "along_the_path": {"before": {"eV_against_the_top_on_the_structures_mesh": -0.41, "parting_F1–P2_Å": 1.63, "bonded": "P to 1 Ni and 2 Si"}, "top": {"eV_against_the_top_on_the_structures_mesh": 0.0, "parting_F1–P2_Å": 1.84, "bonded": "F to 1 Si; P to 1 Ni and 2 Si"}, "after": {"eV_against_the_top_on_the_structures_mesh": -1.72, "parting_F1–P2_Å": 3.09, "bonded": "F to 1 Si; P to 1 Ni and 2 Si"}}, "at_the_top": {"bonds_to_the_slab_Å": {"F1–Si(s)": [2.12], "P2–Ni(s)": [2.29], "P2–Si(s)": [2.44, 2.44]}, "own_bonds_Å": {"F1–P2": 1.84}, "bader_charge_e": -0.63, "bader_charges_e": {"F1": -0.77, "P2": 0.14}, "work_function_eV": {"clean": 4.74, "with_it": 4.84}, "d_band_centre_of_the_bonded_atoms_when_clean_eV": -2.67, "largest_move_of_a_slab_atom_Å": 0.11, "wavenumbers_cm-1": "241i 58 143 208 266 362", "structure_Å": "F1 0.00 0.00 1.90; P2 1.55 0.89 1.46; Si(s) -0.78 -0.45 -0.02; Ni(s) 1.16 0.66 -0.79; Si(s) 3.09 -0.45 0.11; Si(s) 1.16 2.89 0.11"}}, "run_times": ["a search for a fragment's poses with the learned potential PET-MAD (110 atoms): 228 s on 16 vCPUs (AMD EPYC).", "a search for a step's saddles with the learned potential PET-MAD (110 atoms): 962 s on 16 vCPUs (AMD EPYC).", "rev-vdW-DF2 search for a saddle and its ends in our DFT code, with the learned potential PET-MAD choosing the steps (110 atoms): 708 s on 16 vCPUs (AMD EPYC).", "rev-vdW-DF2 relaxation of a slab in our DFT code (108 atoms): 33 s on 16 vCPUs (AMD EPYC).", "rev-vdW-DF2 single point on a slab in our DFT code, with a search for lower electronic states, 3 runs (108 to 110 atoms): 26 to 306 s each on 16 vCPUs (AMD EPYC).", "r²SCAN+rVV10 single point on a slab in our DFT code, with a search for lower electronic states, 2 runs (108 to 110 atoms): 128 to 191 s each on 16 vCPUs (AMD EPYC).", "optB88-vdW single point on a slab in our DFT code, with a search for lower electronic states, 2 runs (108 to 110 atoms): 47 to 172 s each on 16 vCPUs (AMD EPYC, Intel Xeon).", "RPBE single point on a slab in our DFT code, with a search for lower electronic states, 2 runs (108 to 110 atoms): 45 to 144 s each on 16 vCPUs (AMD EPYC, Intel Xeon).", "searches for saddles and their ends with a learned potential, and not DFT (110 atoms): 13 s on one shared H100.", "rev-vdW-DF2 force constants of an adsorbate by finite differences in our DFT code (110 atoms): 155 s on 16 vCPUs (AMD EPYC)."]}